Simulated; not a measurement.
{"formula": "Si3N4", "space_group": "P31c", "property": "core-level shift in X-ray photoemission", "of": {"line": "Si 2p", "reference": "silicon, in space group 227"}, "method": {"name": "r²SCAN without spin–orbit coupling, with a core electron taken out of one atom in a supercell of 84 atoms, and the valence electrons relaxed (ΔSCF). Our own script subtracts the reference crystal's result", "program": "VASP 6.6.1, with our DFT code and pydefect 0.10.1 for a charged supercell's images", "known_error": "In our tests on 31 lines of mostly covalent crystals with a gap and no oxygen or halogen, it missed the measured shifts by 0.3 eV on average, usually too high, and by about 0.9 in diamond, AlN and ZnS, while in ionic oxides most shifts were about 1 eV too high."}, "notes": ["The hole leaves the supercell charged. The screening part includes a correction of +0.53 eV for its periodic images, with the electrons' permittivity of 4.0 that our DFT code gives in r²SCAN.", "Counted from the valence band's top, as the known error's measurements of such crystals are too, a shift tells as much of that top as of the atom's charge. Counted from the Fermi level, as most spectra are, the line would lie higher by up to that top's real distance from the conduction band. The top is r²SCAN's, whose error differs between kinds of state, so a small shift between two crystals with unlike tops may be the functional's.", "The reference is counted from its valence band's top, so the shift is higher than it would be from its Fermi level, by up to its gap. The reference's hole is corrected for its periodic images, and that is subtracted with it.", "The sites of Si are numbered as the structure lists them, and a value without a site is the mean over its atoms.", "A positive shift is a higher binding energy than the reference's. The initial-state part is from the level's depth in the ground state, and the screening part is positive where the hole is screened less well than in the reference. Satellites, vibrations and surfaces are left out.", "The level's depth is from the crystal's own cell, and the screening part from two runs of the supercell with the same settings, with the hole and without. There the hole's atom is a species of its own, and the others may have softer PAW files.", "The reference was calculated at its measured structure.", "The remaining notes are on the crystal's structure and ground state.", "The gap in r²SCAN is typically 20 to 30% too narrow, by our tests."], "values": {"binding_energy_from_the_valence_band_top_eV": 100.22, "binding_energy_shift_eV": 1.43, "initial_state_part_eV": -0.16, "screening_part_eV": 1.59, "binding_energy_from_the_valence_band_top_by_site_eV": {"Si1": 100.19, "Si2": 100.26}, "binding_energy_shift_by_site_eV": {"Si1": 1.4, "Si2": 1.47}, "initial_state_part_by_site_eV": {"Si1": -0.19, "Si2": -0.13}, "screening_part_by_site_eV": {"Si1": 1.59, "Si2": 1.6}, "counted_from": "the valence band's top", "reference_counted_from": "the valence band's top"}, "structure": {"cell": {"a": 7.752, "c": 5.62}, "sites": [["Si", "6c", 0.082, 0.5125, 0], ["Si", "6c", 0.0863, 0.8329, 0.2921], ["N", "2a", 0, 0, 0.2927], ["N", "2b", "1/3", "2/3", 0.9444], ["N", "6c", 0.0034, 0.6852, 0.0386], ["N", "6c", 0.0455, 0.3902, 0.2727]], "relaxed_in": "r²SCAN", "starting_structure": "a calculated one from the Materials Project"}, "ground_state": {"method": "r²SCAN", "program": "our DFT code", "energy_above_hull_meV_per_atom": 0, "magnetic_order": "none"}, "run_times": {"this_property": ["Our DFT code, r²SCAN DFPT permittivity and Born charges with their ground state (28 atoms, 36 k-points, 36-point k-mesh for the density and further k-points of its own for the field's response): 14 s on 16 vCPUs (AMD EPYC).", "Our DFT code, r²SCAN DFPT permittivity and Born charges with their ground state (2 atoms, 9×9×9 k-mesh, 9×9×9 k-mesh for the density and further k-points of its own for the field's response): 3 s on 4 vCPUs (AMD EPYC).", "pydefect, image-charge correction, 2 runs: 2 s each on 4 vCPUs (AMD EPYC).", "Its runs, timed or not, include those on its reference."]}}